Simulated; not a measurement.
{"formula": "Ba(NH2)2", "space_group": "I4_1/amd", "property": "relaxed structure and formation energy", "method": {"name": "r²SCAN", "program": "dft", "known_error": "On compounds other than oxides and halides in our tests, it missed measured formation enthalpies by 0.06 eV per atom and volumes by 1.6% on average. Its competing phases and elements may have used any of our builds. Put on one zero, their energies agreed within 0.13 meV per atom in nine of ten, but about one magnetic run in fifty ended in another state."}, "notes": ["A learned potential took the relaxation's first steps, and DFT finished it. No distortion of lower symmetry was looked for, except any that an order of spins or orbitals brings, so the crystal may be unstable against one.", "The hull is built from a list of measured and predicted phases of these elements, in the same method. Most of those were relaxed by a learned potential and then loosely by DFT, which in a few left the potential's cell as it was.", "The formation energy leaves out zero-point energy, which matters with so much hydrogen, and in our tests those of compounds rich in N–H bonds lay 0.06 to 0.19 eV per atom below their measured enthalpies.", "The formation energy is relative to bcc Ba, N₂ molecules and H₂ molecules.", "The gap in r²SCAN is typically 20 to 30% too narrow, by our tests."], "values": {"formation_energy_eV_per_atom": -0.6, "energy_above_hull_meV_per_atom": 16, "cohesive_energy_eV_per_atom": 3.59, "band_gap_eV": 2.54, "gap_is_direct": false, "least_direct_gap_eV": 2.62, "density_g_per_cm3": 2.78, "volume_Å3_per_atom": 14.48, "magnetic_order": "none", "dimensions_of_bonding": 3, "is_polar": false, "nearest_neighbours_Å": {"N–H": 1.02, "Ba–N": 2.79}, "neighbours": {"Ba": "6 N (2 at 2.79 and 4 at 2.93 Å) [BaN₆ octahedron, angles 86 to 94°]", "N": "2 H at 1.02 Å (103° apart) and 3 Ba (1 at 2.79 and 2 at 2.93 Å)", "H": "1 N at 1.02 Å"}, "lowest_mixture_of_other_formulas": [{"formula": "BaH(NH2)", "space_group": "P2_1/m", "share_of_atoms": 0.476, "formation_energy_eV_per_atom": -0.629, "structure_is_from": "our own calculations"}, {"formula": "NH3", "space_group": "P2_13", "share_of_atoms": 0.381, "formation_energy_eV_per_atom": -0.34, "structure_is_from": "the Materials Project"}, {"formula": "BaN2", "space_group": "C2/c", "share_of_atoms": 0.143, "formation_energy_eV_per_atom": -0.68, "structure_is_from": "the Materials Project"}], "energy_above_that_mixture_meV_per_atom": -74}, "measured": ["Measured on Ba(NH2)2 (Cc): density 3.38 g/cm³ (pycnometry).", "Measured on Ba(NH2)2 (Cc): formation enthalpy -78.9 kcal/mol (298 K).", "Measured on Ba(NH2)2 (Cc): formation enthalpy -78.9 kcal/mol, or -0.489 eV/atom (298 K)."], "structure": {"origin_choice": 2, "cell": {"a": 5.842, "c": 11.877}, "sites": [["Ba", "4a", 0, 0.75, 0.125], ["N", "8e", 0, 0.25, 0.1098], ["H", "16h", 0, 0.1126, 0.5866]], "relaxed_in": "r²SCAN", "before_relaxation": {"source": "a calculated one, made by putting other elements into a structure from the Materials Project or the Crystallography Open Database and relaxing it with the learned potential PET-OMat", "space_group": "I4_1/amd", "origin_choice": 2, "cell": {"a": 5.929, "c": 11.701}, "sites": [["Ba", "4a", 0, 0.75, 0.125], ["N", "8e", 0, 0.25, 0.115], ["H", "16h", 0, 0.1139, 0.58]]}}, "notes_on_the_results": {"notes": ["Through its 6 N, Ba shares edges with 4 Ba, and corners with 4 Ba (Ba–N–Ba 173°).", "The crystal lies 16 meV per atom above another structure of this formula, one from our own calculations in space group P-1. That structure has a formation energy of −0.616 eV per atom and 11.6 Å³ per atom, and is listed with 14 atoms in its primitive cell. On its own mesh of k-points, that structure's gap is 2.8 eV in r²SCAN.", "The relaxed crystal is itself among the listed phases, one built by analogy with a form of SrN₂H₄.", "No moments survive from a start with parallel spins.", "The band gap is indirect, from the zone-boundary point k = (0, 0, 1) to Γ. The least direct gap lies at Γ. Here k is in the reciprocal axes of the conventional cell."]}, "run_times": {"relaxation_and_ground_state": ["The learned potential PET-MAD, first guess at the structure, which DFT may not use (14 atoms): 19 s on 4 vCPUs (Intel Xeon).", "r²SCAN single point, 2 runs (14 atoms): 5 s (75 k-points, spin-polarised) and 7 s (200 k-points) on 4 vCPUs.", "r²SCAN relaxation (14 atoms, 75 k-points, 7 steps): 6 s on 4 vCPUs (AMD EPYC).", "r²SCAN single point with band energies, 4 runs (14 atoms, 75 k-points): from 3 s (bands at 14 k-points) to 5 s (bands at 49 k-points) on 4 vCPUs (AMD EPYC), summing to 14 s.", "Together these used 3.4 vCPU-minutes."]}}